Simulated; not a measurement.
{"formula": "Fe6GaB2", "space_group": "Immm", "property": "orbital make-up of the electronic states", "method": {"name": "r²SCAN, with Löwdin's projections of the states", "program": "our DFT code", "known_error": "In our tests on 61 crystals, our DFT code and VASP agreed within 0.05 eV on a centre and 1 point on a share nine times in ten, but another choice of orbitals often changes a share by 10 to 60% of itself, and typically moves a centre by 0.1 eV, or by 0.3 for an early metal's d and 0.7 for a metal's p."}, "notes": ["Our DFT code projects the states on free atoms' orbitals, made orthogonal by Löwdin's method, and our own script averages over energy, so counts and shares are approximate.", "A shell's centre is the mean energy of the middle 80% of its filled states, over all its element's atoms, and its marks are the means around their 10% and 90% points. Its count includes its share of the bonds, so a formally empty shell has one too.", "Energies are from the Fermi level, and states are counted down to −12 eV, or −17 for Ga 4s, Ga 4p and B 2p. A shell may have gaps between its marks, so its centre is a mean and needn't be a level. Weight in a distant band can pull a mark far out, and the centre too.", "Densities of states are of both spins, and are converged to about 5%, except beside narrow peaks and in dips. Those at the Fermi level are averaged over about 0.1 eV, so beside a steep edge they take in its tail.", "The rest of the states lies in shells that aren't named, such as most elements' outer s, or in no orbital, as between the atoms. Most metals' empty p shells aren't projected on, so their neighbours' counts and shares take in part of that weight.", "The remaining notes are on the crystal's structure and ground state.", "r²SCAN puts the magnetic metals Cr, Fe and Co too low in energy beside many of their compounds, so one that has been made can seem unstable, most of all where that element is among its competing phases.", "r²SCAN can give a metal moments that are too large, or that the real one lacks, and can choose the wrong order."], "values": {"filled_shells": {"Fe 3d": {"electrons_per_atom": 6.7, "centre_eV": -2.89, "lower_mark_eV": -5.2, "upper_mark_eV": -1.0}, "Ga 4s": {"electrons_per_atom": 1.3, "centre_eV": -7.98, "lower_mark_eV": -10.0, "upper_mark_eV": -3.7}, "Ga 4p": {"electrons_per_atom": 2.7, "centre_eV": -4.2, "lower_mark_eV": -7.6, "upper_mark_eV": -1.4}, "B 2p": {"electrons_per_atom": 2.8, "centre_eV": -4.98, "lower_mark_eV": -8.6, "upper_mark_eV": -1.8}}, "states_at_the_fermi_level_per_eV_per_atom": 0.47, "mean_states_per_eV_per_atom_in_ranges_from_the_fermi_level": {"−1.5 to 0 eV": 0.62, "−0.3 to 0 eV": 0.53, "0 to 0.3 eV": 0.49, "0 to 1.5 eV": 0.7}, "shares_at_the_fermi_level_percent": {"Fe 3d": 79, "B 2p": 7, "Ga 4p": 5, "Ga 4s": 1, "the rest": 8}, "states_at_the_fermi_level_per_eV_per_atom_of_its_element": {"Fe 3d": 0.55, "Ga 4s": 0.028, "Ga 4p": 0.22, "B 2p": 0.16}}, "structure": {"cell": {"a": 6.694, "b": 7.172, "c": 7.781}, "sites": [["Fe", "8l", 0, 0.2212, 0.2464], ["Fe", "8m", 0.2995, 0, 0.318], ["Fe", "8n", 0.2904, 0.2009, 0], ["Ga", "2a", 0, 0, 0], ["Ga", "2c", 0.5, 0.5, 0], ["B", "4g", 0, 0.3676, 0], ["B", "4j", 0.5, 0, 0.1113]], "relaxed_in": "r²SCAN", "starting_structure": "a calculated one from the Alexandria database"}, "ground_state": {"method": "r²SCAN", "program": "our DFT code", "energy_above_hull_meV_per_atom": 77, "magnetic_order": "ferromagnetic"}, "notes_on_the_results": {"notes": ["Within 1.5 eV of the Fermi level the density of states, per eV and atom and averaged over about 0.1 eV, is highest (1.17) at the lower end of that range. Within 1.5 eV of the Fermi level it is lowest (0.44) at −0.75 eV."]}, "run_times": {"this_property": ["Our DFT code, r²SCAN single point with density of states (18 atoms, 7×7×7 k-mesh, 14×14×14 k-mesh for the density of states, spin-polarised): 2.0 min on 16 vCPUs (AMD EPYC)."]}}